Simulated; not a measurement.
{"formula": "TiCoRuAl", "space_group": "F-43m", "property": "Mössbauer parameters", "of": {"nucleus": "99Ru"}, "method": {"name": "r²SCAN", "program": "dft", "known_error": "In our tests its isomer shifts missed 11 measured ones by 0.06 mm/s on average, of a range of 1.9."}, "notes": ["The parameters are for atoms at rest. Velocities are for the γ ray of 89.4 keV.", "The isomer shift is against Ru metal, from the density at the nucleus by a straight line that is fitted to the measured shifts of 11 sites. Four of those are complex ions, which we calculated in salts of our own choice.", "The remaining notes are on the crystal's structure and ground state.", "In an intermetallic compound, boride, carbide or silicide of a transition metal, the gap in r²SCAN can be too wide as well as too narrow."], "structure": {"cell": {"a": 5.917}, "sites": [["Ti", "4a", 0, 0, 0], ["Co", "4c", 0.25, 0.25, 0.25], ["Ru", "4d", 0.75, 0.75, 0.75], ["Al", "4b", 0.5, 0.5, 0.5]], "relaxed_in": "r²SCAN", "starting_structure": "a calculated one, made by putting other elements into a structure from the Materials Project or the Crystallography Open Database and relaxing it with the learned potential PET-OMat"}, "values": {"sites": {"Ru": {"isomer_shift_mm_per_s": -0.15, "quadrupole_coupling_mm_per_s": 0}}}, "ground_state": {"method": "r²SCAN", "program": "dft", "energy_above_hull_meV_per_atom": 0, "magnetic_order": "none"}, "notes_on_the_results": {"notes": ["By Löwdin's projections, Ru's d orbitals hold 7.57 electrons. These counts move charge from anions to cations, so they compare only between sites with like neighbours, and to about 0.03 electron."]}, "run_times": {"this_property": ["r²SCAN single point with electric field gradients (4 atoms, 9×9×9 k-mesh): 6 s on 4 vCPUs (AMD EPYC).", "r²SCAN single point (4 atoms, 9×9×9 k-mesh): 5 s on 4 vCPUs (AMD EPYC).", "Together these used 44 vCPU-seconds."]}}